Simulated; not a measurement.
{"film": "amorphous Ga₂O₃", "defect": "one added H", "method": "Plane-wave PAW DFT in VASP 6.6.1, with the potentials In_d, Ga_d_GW, Zn, O and H, at 450 eV, in a periodic amorphous cell of about 72 metal atoms, made self-consistent at the one k-point (¼, ¼, ¼). Each run begins with a rough one in PBEsol, which in a charged cell gives a BRMIX warning, as it starts from neutral atoms. Every run is a single point at a structure that r²SCAN relaxed in our DFT code, in a cell that a learned potential had quenched. A defect's structure is a minimum from a search about one site. It needn't be the lowest there, nor its charge the stable one. The cell has one defect for about 100 O, and a uniform background cancels any charge. Its O are matched to the perfect film's by the least movement, which also names any vacant site, and a distance from the defect is from the nearest of that site and its H. r²SCAN and LAK are meta-GGAs, and HSE06 is a screened hybrid. A shift is a core electron's binding energy, as XPS sees it, less its element's mean in the perfect cell. An initial-state shift has no hole, and is that of the depth of r²SCAN's 1s level, for the metals too. A shift with the hole comes from the cost in total energy of taking an electron from one atom's O 1s, In 3d, Ga 2p or Zn 2p shell and out of the cell, while the valence electrons relax, without spin, and the atoms and the other core electrons are held. That cost less the 1s level's depth is set against its mean over eight O, or two atoms of that metal, drawn at random from the perfect cell, and the difference is added to the initial-state shift. A defect's cell is aligned with the perfect one on the levels of the half of the atoms that lie furthest from the defect. The atoms described are any hydroxyl's O, the nearest metal to any H on metal and, where electrons are trapped, the nearby metal or pair of metals whose spheres gain most s electrons in r²SCAN. Beside an H, those must also match the metals that hold the electrons in our DFT code. If that leaves no O or no metal, the most changed one is added, which is that within 4 Å whose 1s level the defect moves most, up or down. In, Ga and Zn count as bonded to O within 2.65, 2.35 and 2.5 Å, and to H within 2.45, 2.2 and 2.25, and H to O within 1.3.", "film's_making": "The film is modelled by 8 cubic, periodic and stoichiometric cells of 180 atoms, with no surface and no hydrogen of their own. A learned potential cooled each from a melt, at 10 K/ps from 1,900 to 700 K, at no pressure. r²SCAN relaxed the cells to zero pressure, though a cube keeps a shear stress of about 1 GPa, and aged them: it put a vacancy (neutral, and +2) or a proton at each O, or a hydride beside each metal atom, relaxed, undid that and relaxed again, and kept any form that was over 0.04 eV lower with no O–O or metal–metal bond. A wider search can still find lower ones. A sputtered or ALD film isn't made so, and its structure may differ.", "known_errors": "An initial-state shift can have the wrong sign beside a defect: in our first 450 or so defects, r²SCAN's hole added 0.4 to 1.0 eV at a hydroxyl, and took 0.3 to 1.0 eV from a metal with trapped electrons, 0.2 ± 0.1 from a hydride's metal and 0.1 ± 0.2 from an O beside a vacancy. Beside a charged defect that was alone, with no free carriers, the shifts would be roughly 0.2 eV higher for each positive charge and lower for each negative one, which can be 100% of them, and that isn't added. The few drawn atoms leave the zero of the shifts with a hole unsure by about 0.04 eV, or 8% of a shift of 0.5 eV. In five defects' cells, a cutoff of 600 eV or four k-points moved r²SCAN's shifts by at most 0.01 eV, or 2% of their mean size. Between gases, such shifts were within about 5% of those of PySCF with all electrons, though each metal had only two or three gases. No larger cell was tried, and no second code has repeated a film.", "lab_check": "Against hydroxyls' measured O 1s shifts in eight crystalline hydroxides and oxyhydroxides, r²SCAN's were 14% (0.16 eV) off on average, mostly too small, which passes our bar of 25%. LAK's and HSE06's were 12% off. In amorphous InGaZnO₄, ZnGa₂O₄ and ZnAl₂O₄, seven separations of O 1s from a metal's line, less the same in that metal's own oxide, were 92% (0.23 eV) off in r²SCAN, which misses that bar, though the sources themselves scatter by 0.1 to 0.3 eV. The shifts of metal–metal bonds in GaSe and InSe had the right sign and were 33% too small, but are too few for a test. No shift at a vacancy or a hydride was checked.", "series": "XPS shifts: added H atoms in amorphous Ga₂O₃", "cell": {"name": "cell 4, site 93", "atoms_with_no_defect": "Ga72 O108", "side_Å": 12.82, "film's_density_g/cm³": 5.26}, "charge": "−1", "hydrogen_is": "a hydroxyl", "atoms_within_4_Å_of_the_defect_or_described_below,_by_their_numbers_in_this_cell,_xyz_in_Å": "H 180: 0.00 0.00 0.00; O 95: -0.80 0.42 -0.39; O 111: 1.75 -0.20 0.56; O 93: 0.70 -1.16 -1.84; Ga 14: -0.51 2.30 -0.17; Ga 41: 2.06 0.10 -1.37; O 88: -0.26 -2.43 0.39; Ga 45: -1.10 -0.51 -2.20; Ga 10: -2.00 -1.65 0.36; O 79: 1.20 1.71 -1.69; O 121: 0.94 2.58 0.98; Ga 61: 2.09 1.27 1.64; O 165: -1.85 2.33 1.18; Ga 31: 1.28 -2.80 -0.93; O 140: -2.39 -1.58 -1.45; Ga 49: 2.63 -1.61 1.44; O 164: -3.14 -0.50 1.23; O 163: 1.33 0.76 3.27; O 158: -1.90 1.08 -2.89; O 161: 1.57 -1.94 2.86; Ga 62: -1.76 1.84 2.95; Ga 55: 0.33 -0.77 3.83; Ga 42: 4.45 -0.03 -1.59", "about_this_form": ["Its H is bonded as at charge +1, and metals nearby trap the two further electrons. Except in Ga-rich films with no In, such forms nearly always lie over their site's form at +1 in HSE06, even with the Fermi level at the conduction edge."], "atoms": [{"line": "O 1s of atom 95", "is": "a hydroxyl's O", "neighbours_(and_how_many_O_each_metal_has)": "Ga at 1.92 Å (4 O), Ga at 2.06 Å (5 O); H at 0.981 Å", "from_the_defect_Å": 0.98, "in_the_perfect_film": "Ga at 1.84 Å (4 O), Ga at 1.87 Å (4 O), Ga at 1.97 Å (5 O)", "moved_from_there_Å": 1.04, "initial-state_shift_in_r²SCAN_eV": 0.75, "of_which_the_change_from_the_perfect_film_eV": 0.43, "shift_with_the_hole_eV": {"r²SCAN": 1.24, "LAK": 1.35, "HSE06": 1.25}}, {"line": "Ga 2p of atom 41", "is": "a metal with a share of the trapped electrons", "neighbours": "O at 1.85, 1.92 and 1.97 Å; nearest metal Ga at 2.41 Å", "from_the_defect_Å": 2.47, "in_the_perfect_film": "O at 1.77, 1.85, 1.86 and 1.87 Å; nearest metal Ga at 2.90 Å", "moved_from_there_Å": 0.72, "s_electrons_gained_in_r²SCAN": 0.12, "initial-state_shift_in_r²SCAN_eV": 0.1, "of_which_the_change_from_the_perfect_film_eV": 0.18, "shift_with_the_hole_eV": {"r²SCAN": -0.23, "LAK": -0.28, "HSE06": -0.27}}, {"line": "Ga 2p of atom 42", "is": "a metal with a share of the trapped electrons", "neighbours": "O at 1.86, 1.88 and 1.92 Å; nearest metal Ga at 2.41 Å", "from_the_defect_Å": 4.73, "in_the_perfect_film": "O at 1.82, 1.83, 1.87 and 1.92 Å; nearest metal Ga at 2.81 Å", "moved_from_there_Å": 1.1, "s_electrons_gained_in_r²SCAN": 0.09, "initial-state_shift_in_r²SCAN_eV": 0.03, "of_which_the_change_from_the_perfect_film_eV": -0.18, "shift_with_the_hole_eV": {"r²SCAN": -0.28, "LAK": -0.36, "HSE06": -0.31}}], "other_atoms_within_4_Å": {"columns": "the atom (and its neighbours), its distance from the defect in Å, its initial-state shift in r²SCAN, and the change in that from the perfect film, in eV", "rows": ["O 111 (Ga3) 1.85 0.45 0.03", "O 93 (Ga4) 2.29 0.24 0.02", "Ga 14 (4 O) 2.36 0.42 0.21", "O 88 (Ga3) 2.48 -0.42 -0.14", "Ga 45 (5 O) 2.51 0.05 -0.03", "Ga 10 (4 O) 2.62 -0.08 -0.15", "O 79 (Ga2) 2.69 -0.05 0.41", "O 121 (Ga3) 2.91 0.44 -0.18", "Ga 61 (4 O) 2.94 0.07 -0.03", "O 165 (Ga3) 3.20 -0.07 -0.51", "Ga 31 (5 O) 3.21 -0.04 0.03", "O 140 (Ga3) 3.21 -0.27 -0.33", "Ga 49 (4 O) 3.40 0.25 -0.01", "O 164 (Ga3) 3.41 -0.40 -0.28", "O 163 (Ga3) 3.61 0.20 -0.02", "O 158 (Ga3) 3.62 0.53 0.26", "O 161 (Ga3) 3.80 0.24 0.06", "Ga 62 (4 O) 3.90 0.20 -0.10", "Ga 55 (5 O) 3.92 -0.02 0.01"]}, "initial-state_shifts_in_r²SCAN_of_the_cell's_107_O_other_than_a_hydroxyl's": {"mean_change_from_the_perfect_film_of_the_11_within_4_Å_eV": -0.06, "greatest_eV": {"here": 0.86, "at_the_same_sites_in_the_perfect_film": 0.87}, "number_over_+0.8_eV": {"here": 2, "at_the_same_sites_in_the_perfect_film": 2}}, "rough_addition_to_the_shifts_beside_the_defect_if_it_were_alone,_with_no_background_or_free_carriers,_as_a_point_charge_in_the_film's_calculated_static_permittivity_eV": -0.24, "mean_seconds_for_one_hole_on_16_vCPUs,_with_the_last_two_starting_from_r²SCAN's_orbitals": {"the start in PBEsol": 298, "r²SCAN": 356, "LAK": 361, "HSE06": 2889}, "run_times": ["r²SCAN ground state, with core levels and field gradients, in VASP, 2 runs (180 to 181 atoms): 483 to 500 s each on 16 vCPUs (Intel Xeon).", "single points with a core hole in r²SCAN, then LAK, then HSE06, in VASP, 3 runs (181 atoms): 3,561 to 4,344 s each on 16 vCPUs (AMD EPYC, Intel Xeon).", "LAK ground state, with core levels and field gradients, in VASP (181 atoms): 527 s on 16 vCPUs (AMD EPYC).", "HSE06 ground state, with core levels and field gradients, in VASP (181 atoms): 4,353 s on 16 vCPUs (AMD EPYC)."]}